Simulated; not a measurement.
{"formula": "MnIrAl2", "space_group": "I4/mmm", "property": "relaxed structure and formation energy", "method": {"name": "r²SCAN", "program": "dft", "known_error": "On magnetic metals in our tests, it missed measured formation enthalpies by 0.08 eV per atom and volumes by 2% on average. Its competing phases and elements may have used any of our builds. Put on one zero, their energies agreed within 0.13 meV per atom in nine of ten, but about one magnetic run in fifty ended in another state."}, "notes": ["A learned potential took the relaxation's first steps, and DFT finished it. No distortion of lower symmetry was looked for, except any that an order of spins or orbitals brings, so the crystal may be unstable against one.", "The values with spin–orbit coupling rest on a further run, with no atom moved and the spins started along c. All the others leave it out.", "The hull is built from a list of measured and predicted phases of these elements, in the same method. Most of those were relaxed by a learned potential and then loosely by DFT, which in a few left the potential's cell as it was.", "In our tests the cohesive energies of 22 transition metals missed by 0.4 eV per atom on average, and a compound carries its elements' errors in proportion.", "The states at the Fermi level are averaged over about 0.1 eV.", "The formation energy is relative to antiferromagnetic δ-Mn (lower in r²SCAN than its usual form), fcc Ir and fcc Al.", "r²SCAN can give a metal moments that are too large, or that the real one lacks, and can choose the wrong order."], "structure": {"cell": {"a": 4.049, "c": 6.674}, "sites": [["Mn", "2a", 0, 0, 0], ["Ir", "2b", 0, 0, 0.5], ["Al", "4d", 0, 0.5, 0.25]], "relaxed_in": "r²SCAN", "before_relaxation": {"source": "a calculated one from the Alexandria database", "space_group": "Fm-3m", "cell": {"a": 5.963}, "sites": [["Mn", "4a", 0, 0, 0], ["Ir", "4b", 0.5, 0.5, 0.5], ["Al", "8c", 0.25, 0.25, 0.25]]}}, "values": {"formation_energy_eV_per_atom": -0.713, "energy_above_hull_meV_per_atom": 29, "cohesive_energy_eV_per_atom": 5.1, "band_gap_eV": 0.0, "states_at_fermi_level_per_eV_per_atom": 0.32, "unenhanced_sommerfeld_coefficient_mJ_per_K2_per_mol_of_atoms": 0.74, "density_g_per_cm3": 9.14, "volume_Å3_per_atom": 13.68, "magnetic_order": "antiferromagnetic", "kind_of_order_is_decided_in_this_method": true, "net_moment_μB_per_formula_unit": 0.0, "formation_energy_with_spin_orbit_eV_per_atom": -0.704, "band_gap_with_spin_orbit_eV": 0.0, "states_at_fermi_level_with_spin_orbit_per_eV_per_atom": 0.34, "dimensions_of_bonding": 3, "is_polar": false, "nearest_neighbours_Å": {"Ir–Al": 2.62, "Mn–Al": 2.62}, "neighbours": {"Mn": "8 Al at 2.62 Å and 4 Ir at 2.86 Å [cuboctahedron]", "Ir": "8 Al at 2.62 Å and 4 Mn at 2.86 Å [cuboctahedron]", "Al": "4 Mn at 2.62 Å, 4 Ir at 2.62 Å and 4 Al at 2.86 Å [cuboctahedron]"}, "lowest_mixture_of_other_formulas": [{"formula": "MnIr2Al4", "space_group": "R-3m", "share_of_atoms": 0.875, "formation_energy_eV_per_atom": -0.848, "structure_is_from": "Alexandria"}, {"formula": "Mn", "share_of_atoms": 0.125}], "energy_above_that_mixture_meV_per_atom": 29}, "notes_on_the_results": {"notes": ["The crystal's relaxation began in space group Fm-3m with 4 atoms in the primitive cell, and didn't keep that symmetry.", "No other structure of this formula was found to lie lower."]}, "run_times": {"relaxation_and_ground_state": ["The learned potential PET-OMat, first guess at the structure, which DFT may not use (4 atoms): 9 s on 4 vCPUs (Intel Xeon).", "r²SCAN single point, 10 runs (spin-polarised): from 3 s (4 atoms, 9×9×9 k-mesh, light settings) to 17 s (8 atoms, 512 k-points, light settings) on 4 vCPUs, summing to 74 s.", "r²SCAN single point (16 atoms, 256 k-points, spin-polarised, light settings): 6 s on 16 vCPUs (AMD EPYC).", "r²SCAN relaxation (4 atoms, 9×9×9 k-mesh, spin-polarised, 5 steps): 6 s on 4 vCPUs (AMD EPYC).", "r²SCAN relaxation, 7 runs (spin-polarised): from 5 s (4 atoms, 16×16×16 k-mesh, 5 steps) to 31 s (8 atoms, 810 k-points, 10 steps) on 16 vCPUs, summing to 81 s.", "r²SCAN single point with band energies (8 atoms, 810 k-points, bands at 193 k-points, spin-polarised): 5 s on 16 vCPUs (AMD EPYC).", "r²SCAN single point with density of states (8 atoms, 245 k-points, 1,960-point k-mesh for the density of states, spin-polarised): 11 s on 16 vCPUs (Intel Xeon).", "r²SCAN+SOC single point with density of states (8 atoms, 245 k-points, 1,960-point k-mesh for the density of states): 28 s on 16 vCPUs (Intel Xeon).", "Together these used 41 vCPU-minutes."]}}